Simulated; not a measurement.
{"formula": "C12H28Cd3N30O2", "space_group": "C2", "property": "band gap under pressure", "method": {"name": "r²SCAN+rVV10, from cells of slightly less and more volume with the shape and atoms relaxed, at 0 K", "program": "dft", "known_error": "In our tests of r²SCAN on nine mostly stiff crystals without moments, the gap's dE/d ln V was on average 1.0 eV from the measured one and its dE/dP 7 meV per GPa, though a soft crystal's error per GPa can be many times that."}, "notes": ["The remaining notes are on the crystal's structure and ground state.", "The gap in r²SCAN+rVV10 is typically 20 to 30% too narrow, by our tests."], "caution": "Some of these results are doubtful; see the notes after them.", "values": {"gap_slope_with_pressure_meV_per_GPa": 11.5, "gap_slope_with_log_volume_eV": -0.35, "least_direct_gap_slope_with_log_volume_eV": -0.67, "hydrostatic_bulk_modulus_GPa": 30.6}, "structure": {"cell": {"a": 12.644, "b": 14.845, "c": 8.001, "beta": 116.65}, "sites": [["Cd", "2a", 0, -0.0173, 0], ["Cd", "4c", 0.0061, 0.409, 0.2604], ["C", "4c", 0.0116, 0.1949, 0.1397], ["C", "4c", 0.0076, 0.6279, 0.6367], ["C", "4c", 0.242, 0.5249, 0.2928], ["C", "4c", 0.2523, 0.5029, 0.0413], ["C", "4c", 0.2339, 0.2855, 0.8029], ["C", "4c", 0.2642, 0.3174, 0.5723], ["O", "4c", -0.0058, 0.9199, 0.2488], ["N", "2a", 0, 0.1376, 0], ["N", "2b", 0, 0.6853, 0.5], ["N", "4c", 0.0084, 0.2803, 0.0918], ["N", "4c", 0.0044, 0.5416, 0.59], ["N", "4c", 0.0241, 0.1661, 0.3119], ["N", "4c", 0.0198, 0.6567, 0.8083], ["N", "4c", 0.1428, 0.4816, 0.18], ["N", "4c", 0.1505, 0.4677, 0.0142], ["N", "4c", 0.1383, 0.3316, 0.6856], ["N", "4c", 0.1595, 0.3531, 0.5324], ["N", "4c", 0.1845, 0.7748, 0.2616], ["N", "4c", 0.1841, 0.0383, 0.7863], ["N", "4c", 0.2078, 0.0043, 0.0981], ["N", "4c", 0.2524, 0.7508, 0.0308], ["N", "4c", 0.1766, 0.831, 0.5357], ["N", "4c", 0.2321, 0.0479, 0.5282], ["H", "4c", -0.0438, 0.123, 0.2948], ["H", "4c", 0.0218, 0.2208, 0.3866], ["H", "4c", -0.0436, 0.7031, 0.7981], ["H", "4c", 0.0182, 0.6029, 0.8851], ["H", "4c", 0.0537, 0.9607, 0.7166], ["H", "4c", 0.063, 0.8988, 0.3643], ["H", "4c", 0.1244, 0.7786, 0.5376], ["H", "4c", 0.1695, 0.0968, 0.4682], ["H", "4c", 0.1691, 0.7293, 0.9432], ["H", "4c", 0.1949, 0.5532, 0.4926], ["H", "4c", 0.2108, 0.0689, 0.1433], ["H", "4c", 0.2371, 0.4659, 0.791], ["H", "4c", 0.2012, 0.2822, 0.0268], ["H", "4c", 0.2702, 0.3559, 0.3358]], "relaxed_in": "r²SCAN+rVV10", "starting_structure": "a measured one from the Crystallography Open Database"}, "ground_state": {"method": "r²SCAN+rVV10", "program": "dft", "energy_above_hull_meV_per_atom": 77, "band_gap_eV": 3.23, "magnetic_order": "none"}, "notes_on_the_results": {"notes": ["With 2% less and more volume (steps of 0.02 in ln V), and the shape and atoms relaxed, the pressure changes by +0.65 and −0.57 GPa, which is a bulk modulus of 30.6 GPa. Each 1% of volume changes a by 0.04%, b by 0.60% and c by 0.41%, and the angles too.", "The r²SCAN+rVV10 gap changes by +8 meV when squeezed and by −6 meV when stretched, so dE/d ln V is −0.35 eV and dE/dP is 11.5 meV per GPa.", "The least direct gap changes by +14 meV when squeezed and by −12 meV when stretched, so its dE/d ln V is −0.67 eV and its dE/dP is 21.9 meV per GPa.", "A slope of under 1 eV in the volume is within the method's error, so even its sign is unsure.", "The remaining notes are on the crystal's structure and ground state.", "The crystal's relaxation moved far from the starting structure.", "Its volume ends 5% smaller than in the measured structure from which it began."]}, "run_times": {"this_property": ["r²SCAN+rVV10 relaxation in a fixed cell, 7 runs (75 atoms, 60 k-points): from 50 s (4 steps) to 4.5 min (9 steps) on 16 vCPUs, summing to 20 min.", "r²SCAN+rVV10 single point with band energies, 3 runs (75 atoms, 18 k-points, bands at 41 k-points): 19 to 51 s each on 16 vCPUs, summing to 92 s.", "Together these used 5.6 vCPU-hours."]}}